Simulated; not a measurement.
{"formula": "Pd6CuAg2", "space_group": "C2/m", "property": "relaxed structure and formation energy", "method": {"name": "r²SCAN", "program": "dft", "known_error": "On alloys and other crystals with few anions or none in our tests, it missed measured formation enthalpies by 0.05 eV per atom and volumes by 1.5% on average. Its competing phases and elements may have used any of our builds. Put on one zero, their energies agreed within 0.13 meV per atom in nine of ten, but about one magnetic run in fifty ended in another state."}, "notes": ["A learned potential took the relaxation's first steps, and DFT finished it. No distortion of lower symmetry was looked for, except any that an order of spins or orbitals brings, so the crystal may be unstable against one.", "The hull is built from a list of measured and predicted phases of these elements, in the same method. Most of those were relaxed by a learned potential and then loosely by DFT, which in a few left the potential's cell as it was.", "In our tests the cohesive energies of 22 transition metals missed by 0.4 eV per atom on average, and a compound carries its elements' errors in proportion.", "The states at the Fermi level are averaged over about 0.1 eV.", "A label such as Pd1 counts that element's sites, in the structure's order.", "The formation energy is relative to fcc Pd (ferromagnetic in r²SCAN, unlike the real metal; the moments lower that metal by about 10 meV per Pd atom), fcc Cu and fcc Ag.", "Our list of phases has no other structure of this formula, so none was compared."], "structure": {"cell": {"a": 8.831, "b": 3.901, "c": 8.359, "beta": 109.62}, "sites": [["Pd", "4i", 0.0081, 0, 0.6798], ["Pd", "4i", 0.326, 0, 0.1059], ["Pd", "4i", 0.3455, 0, 0.789], ["Cu", "2a", 0, 0, 0], ["Ag", "4i", 0.3321, 0, 0.4436]], "relaxed_in": "r²SCAN", "before_relaxation": {"source": "a calculated one from the Alexandria database", "space_group": "C2/m", "cell": {"a": 8.928, "b": 3.939, "c": 8.471, "beta": 109.12}, "sites": [["Pd", "4i", 0.0075, 0, 0.68], ["Pd", "4i", 0.3269, 0, 0.106], ["Pd", "4i", 0.3446, 0, 0.7888], ["Cu", "2a", 0, 0, 0], ["Ag", "4i", 0.3324, 0, 0.4434]]}}, "values": {"formation_energy_eV_per_atom": -0.045, "energy_above_hull_meV_per_atom": 16, "cohesive_energy_eV_per_atom": 3.85, "band_gap_eV": 0.0, "states_at_fermi_level_per_eV_per_atom": 0.96, "unenhanced_sommerfeld_coefficient_mJ_per_K2_per_mol_of_atoms": 2.27, "density_g_per_cm3": 11.24, "volume_Å3_per_atom": 15.07, "magnetic_order": "none", "dimensions_of_bonding": 3, "is_polar": false, "nearest_neighbours_Å": {"Pd–Pd": 2.67, "Pd–Cu": 2.68, "Ag–Ag": 2.78}, "neighbours": {"Pd1": "1 Cu at 2.70 Å, 6 Pd at 2.72 to 2.96 Å and 5 Ag (2 at 2.80, 1 at 2.83 and 2 at 2.84 Å) [cuboctahedron]", "Pd2": "8 Pd at 2.67 to 2.79 Å, 3 Cu (1 at 2.71 and 2 at 2.80 Å) and 1 Ag at 2.81 Å [cuboctahedron]", "Pd3": "2 Cu at 2.68 Å, 7 Pd at 2.71 to 2.81 Å and 3 Ag (2 at 2.83 and 1 at 2.85 Å) [cuboctahedron]", "Cu": "12 Pd at 2.68 to 2.80 Å [cuboctahedron]", "Ag": "3 Ag (2 at 2.78 and 1 at 2.79 Å) and 9 Pd at 2.80 to 2.85 Å [cuboctahedron]"}, "shortest_distances_of_other_pairs_Å": {"Cu–Ag": 3.88, "Cu–Cu": 3.9}, "lowest_mixture_of_other_formulas": [{"formula": "PdAg", "space_group": "R-3m", "share_of_atoms": 0.444, "formation_energy_eV_per_atom": -0.076, "structure_is_from": "the Materials Project"}, {"formula": "Pd", "share_of_atoms": 0.333}, {"formula": "PdCu", "space_group": "Pm-3m", "share_of_atoms": 0.222, "formation_energy_eV_per_atom": -0.124, "structure_is_from": "the Materials Project"}], "energy_above_that_mixture_meV_per_atom": 16}, "notes_on_the_results": {"notes": ["No lower state came from starting with parallel or opposed spins. The first, coarse run had moments, which died in the relaxation."]}, "run_times": {"relaxation_and_ground_state": ["The learned potential PET-MAD, first guess at the structure, which DFT may not use (9 atoms): 12 s on 4 vCPUs (Intel Xeon).", "r²SCAN single point, 16 runs (9 atoms): from 11 s (240 k-points, light settings) to 43 s (240 k-points, spin-polarised, light settings) on 4 vCPUs (AMD EPYC), summing to 7.9 min.", "r²SCAN single point, 3 runs: from 12 s (9 atoms, 675 k-points) to 21 s (18 atoms, 160 k-points, spin-polarised, light settings) on 16 vCPUs (AMD EPYC), summing to 51 s.", "r²SCAN relaxation, 3 runs (9 atoms): from 22 s (675 k-points, 5 steps) to 30 s (288 k-points, spin-polarised, 7 steps) on 16 vCPUs (AMD EPYC), summing to 81 s.", "r²SCAN single point with band energies (9 atoms, 320 k-points, bands at 482 k-points): 18 s on 16 vCPUs (AMD EPYC).", "Together these used 72 vCPU-minutes."]}}